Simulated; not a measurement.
{"step": "MoF5* + SiI3* → MoF4* + SiFI3*", "face": "hexagonal MoSi₂(10-11)", "about": "Part of a network of reactions for the thermal atomic layer deposition of MoSi2 on itself. The slab was cut from the crystal at rev-vdW-DF2's lattice (a = 4.612, c = 6.600 Å), and is 6.8 Å thick, with its lowest 45% of atoms held and Si outermost. In rev-vdW-DF2 it had the lowest surface energy, by only 0.7%, of 24 endings of 6 low-index faces that aren't polar, each in its smallest cell, at chemical potentials midway between those of the film's equilibria with its two neighbouring solids. In rev-vdW-DF2's tests of this slab with Cl, CO and an adatom, a finer k-mesh than the energies' moved an energy of adsorption by up to 0.02 eV (1.5%), a wider cell (where the site was the same) by 0.02 eV (1.3%), and more held layers by 0.03 eV (2.0%), where the percentages are of those energies' mean size. The solid MoSi2 of a cycle's reactions is the usual form, against which this one's static energy is +0.028 eV an atom in rev-vdW-DF2. The film is taken to be this form of the crystal, though it may grow in another, or be amorphous.", "method": "Plane-wave PAW DFT in our DFT code. rev-vdW-DF2 made the structures and vibrations, from starts that learned potentials proposed, and r²SCAN+rVV10, optB88-vdW and RPBE are single points on those structures. optB88-vdW is close kin to rev-vdW-DF2, so their agreement shows little, and RPBE has no dispersion, so it binds large fragments too weakly. A star marks what is adsorbed. Each fragment is alone in its cell on a clean face, where a film that grows is crowded and rough. Energies are electronic, with no zero-point energy unless they say so. The slab is Mo30Si70, with its lowest 45 atoms held, in a cell of 1.78 nm² by 25 Å, with a dipole correction. Its k-mesh is 2×2 shifted for structures and 2×2 shifted for energies, which are extrapolated from a Gaussian smearing of 0.2 eV. Each energy had a search for lower electronic states. rev-vdW-DF2's also tested for a magnet, and the other methods have spin only where it found one. Wavenumbers are with the slab held still, so by the reduced mass the stretch of a bond to one of its atoms is too low, by up to about half where that atom is much the lighter. Reactants and products are each at their lowest found, and apart, from runs that aren't among those timed here. For a metal complex that any cycle doses, a whole silane, H2, O2, O3 and N2O, that is only among the forms in which it lands from the gas. Atoms count as bonded within 1.22 times the sum of their covalent radii plus 0.1 Å, and hollows of different stacking aren't told apart.", "search": "The learned potential PET-MAD began 36 scans and 80 guesses with the bonds half made, and refined the lowest. Another learned potential climbed from 32 copies of the lowest tops. DFT tried 1 of the lowest paths, and a lower one may exist. Moves between sites and conformers are taken to be faster than the step. One calculator jumped between all these structures, which is the likely cause of any warning on its trajectory's energy.", "known_errors": ["Against 15 barriers of small molecules on Ru, Rh, Ir and NiAl, derived from measurements (three are those of functionals that match molecular beams, one of them RPBE), the mean absolute error was 0.41 eV (46% of the mean size) in rev-vdW-DF2, 0.50 (55%) in r²SCAN+rVV10, 0.35 (39%) in optB88-vdW and 0.16 (18%) in RPBE. On average rev-vdW-DF2 put the 7 from the gas 0.56 eV (77%) too low, the 5 splittings on the surface 0.29 eV (31%) too low and the 3 recombinations 0.28 eV (22%) too high. In rev-vdW-DF2, 29 differences between them of over 0.2 eV (0.87 on average) were 58% off, and 86% had the right sign. So rev-vdW-DF2 missed our pass mark (0.2 eV and 25%, with differences under 50% off and 85% right in sign). RPBE met it. Trends between faces are barely tested. No measured case had a halogen, a precursor or a large ligand, or was on Mo or a silicide.", "In all 26 whole reactions that were checked against tabulated enthalpies (of metal halides, carbonyls and RuO₄), all four methods put the way from the gaseous precursor to the film too far uphill, by a mean 1.6 to 1.9 eV a molecule (47% to 57% of the mean size). Their spread doesn't show this error, and how it's shared among the steps is unknown.", "A random 162 steps were searched again on PET-MAD alone, about three times as hard and from another seed. In rev-vdW-DF2 its top was over 0.1 eV lower (about 14% of a typical barrier) in 24, and that much higher in 11. Only 10 of the lower ones were converged saddles that lead to the products, and those were at most 0.5 eV lower.", "As a test of the program alone, VASP made r²SCAN+rVV10 single points on the same structures for 1099 steps of smaller fragments without spin. Its barriers differed from our DFT code's by a mean 0.004 eV (0.6% of their mean size), and by at most 0.03."], "outcome": "On the lowest proposed path DFT couldn't converge this step's saddle, so the barrier is only an estimate, which may be too high or too low. The top is no stationary point: DFT relaxed it with its reacting coordinates held where PET-MAD's path was highest, and with springs on any other bond within the adsorbate that was about to part. ", "reaction_energy_eV": {"rev-vdW-DF2": 0.39, "r²SCAN+rVV10": 0.66, "optB88-vdW": 0.23, "RPBE": -0.22, "range": "0.88 eV, 235% of their mean size (0.43 eV without RPBE)", "signs": "differ, but only by RPBE's"}, "in_rev-vdW-DF2": {"apart": {"MoF5*": "Mo to 2 Mo and 2 Si; F to 1 Si (×3); F to 1 Mo", "SiI3*": "Si to 1 Mo and 2 Si; I to 1 Si; I to 1 Mo and 1 Si", "MoF4*": "Mo to 2 Mo and 1 Si; F to 1 Si (×3)", "SiFI3*": "no bond to the slab"}, "at_the_top": {"bonds_to_the_slab_Å": {"Mo1–Si(s)": [2.4, 2.5], "Mo1–Mo(s)": [2.59, 2.63], "F2–Si(s)": [1.76], "F3–Si(s)": [1.67], "F5–Si(s)": [1.7], "Si8–Si(s)": [2.46], "I9–Si(s)": [3.08], "I10–Si(s)": [2.95]}, "own_bonds_Å": {"Mo1–F2": 2.43, "Mo1–F3": 2.45, "Mo1–F4": 1.89, "Mo1–F5": 2.44, "F6–Si8": 1.73, "I7–Si8": 2.47, "Si8–I9": 2.6, "Si8–I10": 3.01}, "bader_charge_e": -2.75, "bader_charges_e": {"Mo1": 0.93, "F2": -0.87, "F3": -0.84, "F4": -0.6, "F5": -0.84, "F6": -0.87, "I7": -0.39, "Si8": 1.38, "I9": -0.32, "I10": -0.32}, "work_function_eV": {"clean": 5.08, "with_it": 5.51}, "d_band_centre_of_the_bonded_atoms_when_clean_eV": -0.18, "largest_move_of_a_slab_atom_Å": 1.07, "wavenumbers_cm-1": "90i 39i 15 25 27 43 58 62 73 77 91 93 109 131 136 140 150 183 193 199 202 209 212 321 372 390 512 519 551 609"}}, "notes": ["SiFI3* is taken as it lands from the gas, with no full bond from its Si to the slab. A form with one may be much lower, and may be the one in which it lands on another face.", "Whatever has over nine atoms other than H is in a wider cell than the rest. Each energy is taken against its own cell's clean slab."], "notes_on_the_results": {"doubts": ["MoF5* moves an atom of the slab by 1.09 Å, so it doesn't simply lie on the face as that was cut.", "SiI3* moves an atom of the slab by 0.9 Å, so it doesn't simply lie on the face as that was cut.", "MoF4* moves an atom of the slab by 0.98 Å, so it doesn't simply lie on the face as that was cut.", "The top moves an atom of the slab by 1.07 Å, so it doesn't simply lie on the face as that was cut."]}, "run_times": ["a search for a fragment's poses with the learned potential PET-MAD (106 atoms): 1,442 s on 16 vCPUs (AMD EPYC).", "a search for a step's saddles with the learned potential PET-MAD (110 atoms): 4,706 s on 16 vCPUs (Intel Xeon).", "rev-vdW-DF2 search for a saddle and its ends in our DFT code, with the learned potential PET-MAD choosing the steps (110 atoms): 1,776 s on 16 vCPUs (AMD EPYC).", "rev-vdW-DF2 relaxation of a slab in our DFT code (100 atoms): 159 s on 16 vCPUs (Intel Xeon).", "rev-vdW-DF2 single point on a slab in our DFT code, with a search for lower electronic states, 3 runs (100 to 110 atoms): 22 to 207 s each on 16 vCPUs (AMD EPYC).", "r²SCAN+rVV10 single point on a slab in our DFT code, with a search for lower electronic states, 2 runs (100 to 110 atoms): 117 to 137 s each on 16 vCPUs (AMD EPYC, Intel Xeon).", "optB88-vdW single point on a slab in our DFT code, with a search for lower electronic states, 2 runs (100 to 110 atoms): 30 to 34 s each on 16 vCPUs (AMD EPYC).", "RPBE single point on a slab in our DFT code, with a search for lower electronic states, 2 runs (100 to 110 atoms): 27 to 55 s each on 16 vCPUs (AMD EPYC).", "searches for saddles and their ends with a learned potential, and not DFT (110 atoms): 39 s on one shared H100.", "rev-vdW-DF2 force constants of an adsorbate by finite differences in our DFT code, 2 runs (110 atoms): 610 to 1,925 s each on 16 vCPUs (Intel Xeon)."]}